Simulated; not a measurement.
{"film": "amorphous In–Ga–Zn oxide (In:Ga:Zn = 2:1:3)", "defect": "a doubly ionised oxygen vacancy", "series": "Oxygen vacancies in whole cells of amorphous In–Ga–Zn oxides, from film to film", "method": "Plane-wave PAW DFT in our DFT code, at the one k-point (¼, ¼, ¼) and at the film's own fixed lattice. r²SCAN found the structures, with the middle of a smooth cutoff at 330 eV in the searches and then at 540 eV. HSE06, DD-PBE0 and HISS are single points at those structures, at 510 eV. DD-PBE0 has 1/ε∞ = 0.26 of exact exchange, by the film's calculated ε∞, and HISS is a double range-separated hybrid. An even number of electrons was relaxed without spin, and then tested for a lower magnetic state in r²SCAN, but not in the hybrids. \"HSE06, relaxed\" has each structure converged again in HSE06. The search alone was at the k-point (½, ½, ½). A site is named by the metals about its O in the perfect film. A vacancy's site is the O's place that is left over when all O are matched to those by the least movement. The vacancy was relaxed at every O, and again with each near O halfway into it. Further starts came from a learned potential, which relaxed nine hard shakes at every O, and annealed the 16 lowest sites for 16 ps at up to 900 K. The neutral vacancy was relaxed at every O and about the lowest ionised forms, with metals drawn together, but had no anneal of its own, which may raise the level. A neutral form counts only if it keeps its electrons, though one that gives them to the conduction band may lie lower. A minimum or a hop wasn't kept if its atoms that move over 0.5 Å (16 or more, for a neutral form) form a chain across the cell, and so join their own images. A glass can relax for good when it's disturbed. So at low or limiting minima the defect was undone and the film relaxed, and any gain of over 0.05 eV was added back there, and at each minimum that is nearer to that film than to the first. That test can miss a gain, so a low site may still owe some of its depth to one. It can also find a gain that a form hadn't taken, which puts that form too high. A vacancy's O was put back in its own place and in other holes, 24 of them for the lowest sites. Hops between those minima were then tried in rounds, the likeliest to carry the flow first, by nudged elastic bands, and each saddle was converged and relaxed down both sides. It gets the lesser of their gains, and lies no lower than either. A converged elastic band also joins its own ends, at its top, and a low one that failed to was run longer, with twice the images. A band can step over a narrow saddle or a gain, or pass through a minimum or a hop that spans the cell, and so may join its ends too low. A minimum's chain across the cell was counted from the first film. But once the search had ended, up to two refused minima of charge +2 were tested further, if they lay over 0.05 eV under the lowest and had no chain as counted from a film that had relaxed for good. Each was kept if it stayed that low after more tests for a gain, and also after allowing for its change against plain vacancies in a cell four times as large. A gain that those tests found was also added back at any kept minimum that is nearer to its film than to every earlier one. The long-range barrier is the top of the lowest way that was found from a site to its own periodic image, over the cell's lowest site, without the zero-point energy. The diffusivity D is that of one defect in equilibrium on the whole periodic network, as the mean of three axes. The search aims at the lowest way in any direction, so D is often that of one channel, which repeats from cell to cell. Rates are from harmonic transition-state theory with quantum modes and no thermal expansion, times Skodje and Truhlar's tunnelling factor for a parabolic barrier. A prefactor is one saddle's rate divided by exp(−barrier/kT), so it includes the zero-point energy, which the barrier leaves out. Every method's rate has r²SCAN's prefactor, in which any other mode within 15 cm⁻¹ of zero counts as 15. The modes are the whole cell's, at the search's settings. A site's share of the time includes its vibrations' free energy, and a rate from the lowest site counts only for that site's share. Only the sites and saddles that matter most were converged at 540 eV, and have their own hybrids and modes. The rest keep the search's energies, moved as those moved on average, though a hybrid can reorder them by a few tenths of an eV. A linear fit of ours, of the hybrids' energies to interatomic distances, then picked any further minima of charge +2 that a hybrid might put under the lowest, and up to three of those were converged too. One was passed over if it lay in another relaxed film, or if its own or a neighbour's undoing showed a gain in r²SCAN, or by that fit one of over half its depth in a hybrid. No value is the fit's. It also picked saddles to converge, where their assumed heights made a hybrid's way across seem too low or too high. A step's free energy is never taken as lower than that of either end. Where unconverged minima more than halved D in that way, the weightiest were converged too. A missed hop would make D too low, and a missed deeper site too high. A real film also has rarer and deeper sites than one cell, and other defects that trap, so fewer defects should move more slowly there. A formation energy has the Fermi level at the same method's conduction edge, with the atoms at rest, counts O from ½O₂ and H from ½H₂, and has Kumagai and Oba's correction for a charge's images, as the mean over the cell's converged structures at that charge. The level is the Fermi level at which the lowest forms that were found at the two charges tie, wherever they lie in the cell. It's counted from that edge, so one in the gap is negative. D is the vacancy's, as the net flow of O that it carries, and not a tracer's. D at the edge is for the Fermi level at the conduction edge, if the ionised vacancy freely becomes the cell's lowest neutral one, which is assumed not to move. That one's hops would raise it, and a lower neutral form would lower it. It leaves out the charge +1, and the change in vibrations between those two. In, Ga and Zn count as bonded to O within 2.65, 2.35 and 2.5 Å, and to H within 2.45, 2.2 and 2.25. A bond to O is broken or made if it passes that by 0.15 Å on both sides. Each quantity is over those cells that have it. Without the gains that were added back, r²SCAN's mean barrier in the search would be 1.47 eV and not 1.36.", "film's_making": "The film is modelled by 7 cubic, periodic and stoichiometric cells of 162 atoms, with no surface and no hydrogen of their own. A learned potential cooled each from a melt, at 10 K/ps from 1,900 to 700 K, at no pressure. 3 more of this film's cells were dropped for beginning to crystallise. r²SCAN relaxed the cells to zero pressure, though a cube keeps a shear stress of about 1 GPa, and aged them: it put a vacancy (neutral, and +2) or a proton at each O, or a hydride beside each metal atom, relaxed, undid that and relaxed again, and kept any form that was over 0.04 eV lower with no O–O or metal–metal bond. A wider search can still find lower ones. A sputtered or ALD film isn't made so, and its structure may differ.", "known_errors": {"sites": "In six cells of different compositions, r²SCAN's search for the ionised vacancy went on with more starts at every O, about 65% more hops and a longer anneal at 1,000 K, which lowered the lowest site in two, by 0.05 and 0.15 eV (2 and 10% of the long-range barrier). None of those cells was of lowered density. A minimum that is nearer to several relaxed films than to the first takes the greatest of their gains, which may be too much. At the search's own sites every method takes r²SCAN's gain, which the lowest has in about a third of the cells. Some of a site's depth in a hybrid may be a gain of the film's that r²SCAN lacks. The remaining tests were of defects at single sites in such films. Forms in five compositions were relaxed again in cells eight times as large, in r²SCAN at the lower cutoff and with no new search. Some bare vacancies then gave their electrons to the band, and fell by 0.4 to 1.5 eV (30% of r²SCAN's gap or more), so the small cell can hold forms that a film wouldn't. They were all three neutral ones whose filled level lay within 0.3 eV of the conduction edge, three of 13 from there to 0.7, and seven of nine at +1 within 0.6, but none of 13 deeper forms. With electrons kept at the defect, 39 levels moved by 0.05 eV (root mean square; 4% of that gap), and 81 formation energies by 0.06, but 20 others, in which more than five atoms move over 0.5 Å, by 0.18 (15%). At the same structures, 16 r²SCAN levels differed in VASP by 0.04 eV, and 40 formation energies by 0.07 (root mean squares; 3 and 5% of the gap). From each method's conduction edge, 29 levels lay on average 0.57 eV higher in r²SCAN than in the RPA with G₀W₀'s edge, and 0.40 higher in HSE06 (19 and 14% of G₀W₀'s gap). DD-PBE0's and HISS's differed from the RPA's by 2 and 5% of it (root mean squares), though their gaps are 17% wider.", "diffusion": "An ionised vacancy's change fills much of so small a cell, so one cell's figures are rough. In six cells of different compositions, r²SCAN's search went on with more starts at every O, about 65% more hops and a longer anneal at 1,000 K. That found a lower way across in three, by 0.10 to 0.32 eV, and moved the barrier by 0.13 eV (root mean square; 9%) and D at 300 °C by 0.9 of a decade. In 12 cells the lowest site and the two weightiest saddles were converged again in a cell eight times as large, in r²SCAN at the lower cutoff and with no new search. The heights of 19 saddles moved by 0.27 eV (root mean square; 19% of the mean barrier), and by up to 0.8, while 5 didn't converge. None of those cells was of lowered density. A minimum that is nearer to several relaxed films than to the first takes the greatest of their gains, which may be too much. At the search's own sites every method takes r²SCAN's gain, which the lowest has in about a third of the cells. Some of a site's depth in a hybrid may be a gain of the film's that r²SCAN lacks. The remaining tests were of single hops in such films. At the full cutoff and with opposite finite differences, 12 hops' r²SCAN prefactors moved by 0.08 of a decade (root mean square; 20%), but the harmonic approximation itself wasn't tested. At the same structures, 31 r²SCAN barriers differed in VASP by 0.05 eV (root mean square; 6%). Against the RPA at the same structures, 36 barriers of defects with H were on average 12% lower in r²SCAN, and 7 to 8% in HSE06 and DD-PBE0, while HISS's scattered by 12%. For 24 of bare vacancies, the root mean square difference was 5% in HSE06 and DD-PBE0, 10% in r²SCAN and 14% in HISS."}, "lab_check": {"sites": "We found no measured thermodynamic level or formation energy of this defect in an amorphous film, so those and their trends with composition are unchecked. In crystalline ZnO, each method makes the vacancy deep, with no stable +1 charge, as is observed. Its filled level's depth there was 32% (1.0 eV) less than its absorption peak's energy in HSE06, which misses our bar of 0.8 eV, and 9 to 11% less in DD-PBE0 and HISS. With no bar set, 53 neutral vacancies' filled levels in amorphous InGaZnO₄ were compared with the mean optical depths of states in two sorts of transistor, which were put down to vacancies only by comparison with DFT. On average HSE06's were 17 and 31% too shallow, DD-PBE0's 36 and 13% too deep, and HISS's within 15%. HSE06's gap of amorphous InGaZnO₄ is 21% under measured ones, and DD-PBE0's and HISS's are 8 to 9% over.", "diffusion": "We found no measured barrier or rate that is known to be this defect's, so these values are unchecked. Models of films' anneals and transistors' drift that were built on like calculations have missed their tests against measurements."}, "density_g/cm³": 6.06, "cells": 7, "the level (+2/0) between a cell's lowest forms, from the conduction edge, in eV": {"cells": 7, "mean": {"r²SCAN": 0.61, "HSE06": 0.46, "DD-PBE0": 0.12, "HISS": 0.21, "HSE06, relaxed": 0.42}, "standard_deviation": {"r²SCAN": 0.1, "HSE06": 0.17, "DD-PBE0": 0.17, "HISS": 0.2, "HSE06, relaxed": 0.17}, "least": {"r²SCAN": 0.48, "HSE06": 0.21, "DD-PBE0": -0.12, "HISS": -0.03, "HSE06, relaxed": 0.17}, "most": {"r²SCAN": 0.76, "HSE06": 0.65, "DD-PBE0": 0.33, "HISS": 0.45, "HSE06, relaxed": 0.63}, "note": "In 1 of those cells it rests on a trap that is shallow in r²SCAN, and half or more of such forms ionised in a larger cell."}, "a cell's lowest formation energy at charge +2, with the Fermi level at the conduction edge, in eV": {"cells": 7, "mean": {"r²SCAN": 1.49, "HSE06": 1.57, "DD-PBE0": 2.27, "HISS": 2.41, "HSE06, relaxed": 1.63}, "standard_deviation": {"r²SCAN": 0.26, "HSE06": 0.38, "DD-PBE0": 0.38, "HISS": 0.41, "HSE06, relaxed": 0.38}, "least": {"r²SCAN": 1.01, "HSE06": 0.96, "DD-PBE0": 1.66, "HISS": 1.84, "HSE06, relaxed": 1.0}, "most": {"r²SCAN": 1.85, "HSE06": 2.15, "DD-PBE0": 2.84, "HISS": 2.96, "HSE06, relaxed": 2.22}}, "a cell's lowest formation energy at charge 0, with the Fermi level at the conduction edge, in eV": {"cells": 7, "mean": {"r²SCAN": 2.72, "HSE06": 2.48, "DD-PBE0": 2.51, "HISS": 2.83, "HSE06, relaxed": 2.48}, "standard_deviation": {"r²SCAN": 0.19, "HSE06": 0.15, "DD-PBE0": 0.14, "HISS": 0.12, "HSE06, relaxed": 0.14}, "least": {"r²SCAN": 2.39, "HSE06": 2.27, "DD-PBE0": 2.31, "HISS": 2.64, "HSE06, relaxed": 2.26}, "most": {"r²SCAN": 2.96, "HSE06": 2.7, "DD-PBE0": 2.72, "HISS": 3.01, "HSE06, relaxed": 2.68}}, "the long-range barrier at charge +2, in eV": {"cells": 7, "mean": {"r²SCAN": 1.36, "HSE06": 1.42, "DD-PBE0": 1.43, "HISS": 1.6, "HSE06, relaxed": 1.42}, "standard_deviation": {"r²SCAN": 0.29, "HSE06": 0.26, "DD-PBE0": 0.26, "HISS": 0.32, "HSE06, relaxed": 0.27}, "least": {"r²SCAN": 0.85, "DD-PBE0": 0.95, "HISS": 1.03}, "most": {"r²SCAN": 1.77, "HSE06": 1.73, "DD-PBE0": 1.73, "HISS": 1.94, "HSE06, relaxed": 1.74}}, "D's activation energy from 100 to 400 °C, in eV": {"cells": 7, "mean": {"r²SCAN": 1.34, "HSE06": 1.39, "DD-PBE0": 1.4, "HISS": 1.58, "HSE06, relaxed": 1.4}, "standard_deviation": {"r²SCAN": 0.32, "HSE06": 0.27, "DD-PBE0": 0.27, "HISS": 0.32, "HSE06, relaxed": 0.27}, "least": {"r²SCAN": 0.79, "HSE06": 0.9, "DD-PBE0": 0.9, "HISS": 0.98}, "most": {"r²SCAN": 1.79, "HSE06": 1.77, "DD-PBE0": 1.77, "HISS": 1.87, "HSE06, relaxed": 1.77}}, "the formation energy at charge +2 at the top of the lowest way of hops across a cell, with the Fermi level at the conduction edge, in eV": {"cells": 7, "mean": {"r²SCAN": 2.85, "HSE06": 2.99, "DD-PBE0": 3.7, "HISS": 4.01, "HSE06, relaxed": 3.05}, "standard_deviation": {"r²SCAN": 0.26, "HSE06": 0.32, "DD-PBE0": 0.33, "HISS": 0.42, "HSE06, relaxed": 0.33}, "least": {"r²SCAN": 2.45, "HSE06": 2.69, "DD-PBE0": 3.39, "HISS": 3.62, "HSE06, relaxed": 2.73}, "most": {"r²SCAN": 3.3, "HSE06": 3.64, "DD-PBE0": 4.36, "HISS": 4.87, "HSE06, relaxed": 3.7}}, "log10 of D, in cm²/s, at 100 °C": {"cells": 7, "mean": {"r²SCAN": -19.2, "HSE06": -20.1, "DD-PBE0": -20.2, "HISS": -22.4, "HSE06, relaxed": -20.1}, "standard_deviation": {"r²SCAN": 4.5, "HSE06": 3.9, "DD-PBE0": 3.9, "HISS": 4.4, "HSE06, relaxed": 4.0}}, "log10 of D, in cm²/s, at 200 °C": {"cells": 7, "mean": {"r²SCAN": -15.4, "HSE06": -16.1, "DD-PBE0": -16.2, "HISS": -17.9, "HSE06, relaxed": -16.1}, "standard_deviation": {"r²SCAN": 3.6, "HSE06": 3.2, "DD-PBE0": 3.2, "HISS": 3.5, "HSE06, relaxed": 3.3}}, "log10 of D, in cm²/s, at 300 °C": {"cells": 7, "mean": {"r²SCAN": -12.9, "HSE06": -13.5, "DD-PBE0": -13.6, "HSE06, relaxed": -13.5}, "standard_deviation": {"r²SCAN": 3.0, "HSE06": 2.7, "DD-PBE0": 2.7, "HISS": 2.9, "HSE06, relaxed": 2.8}}, "log10 of D, in cm²/s, at 400 °C": {"cells": 7, "mean": {"r²SCAN": -11.2, "HSE06": -11.7, "DD-PBE0": -11.8, "HISS": -12.9, "HSE06, relaxed": -11.7}, "standard_deviation": {"r²SCAN": 2.6, "HSE06": 2.3, "DD-PBE0": 2.3, "HISS": 2.5, "HSE06, relaxed": 2.4}}, "log10 of D at the edge, in cm²/s, at 100 °C": {"cells": 7, "mean": {"r²SCAN": -19.2, "HSE06": -20.1, "DD-PBE0": -20.6, "HISS": -22.5, "HSE06, relaxed": -20.1}, "standard_deviation": {"r²SCAN": 4.5, "HSE06": 3.9, "DD-PBE0": 4.1, "HISS": 4.4, "HSE06, relaxed": 4.0}}, "log10 of D at the edge, in cm²/s, at 200 °C": {"cells": 7, "mean": {"r²SCAN": -15.4, "HSE06": -16.1, "DD-PBE0": -16.5, "HISS": -17.9, "HSE06, relaxed": -16.1}, "standard_deviation": {"r²SCAN": 3.6, "HSE06": 3.2, "DD-PBE0": 3.3, "HISS": 3.5, "HSE06, relaxed": 3.3}}, "log10 of D at the edge, in cm²/s, at 300 °C": {"cells": 7, "mean": {"r²SCAN": -12.9, "HSE06": -13.5, "DD-PBE0": -13.8, "HSE06, relaxed": -13.5}, "standard_deviation": {"r²SCAN": 3.0, "HSE06": 2.7, "DD-PBE0": 2.8, "HISS": 2.9, "HSE06, relaxed": 2.8}}, "log10 of D at the edge, in cm²/s, at 400 °C": {"cells": 7, "mean": {"r²SCAN": -11.2, "HSE06": -11.7, "DD-PBE0": -11.9, "HISS": -12.9, "HSE06, relaxed": -11.7}, "standard_deviation": {"r²SCAN": 2.6, "HSE06": 2.3, "DD-PBE0": 2.4, "HISS": 2.5, "HSE06, relaxed": 2.4}}, "r²SCAN's_energy_at_charge_+2_after_a_plain_relaxation,_over_its_cell's_mean,_by_the_metals_about_the_O_eV": {"In3Ga": "-0.12, with a standard deviation of 0.84 over 10 sites", "InZn3": "-0.10, with a standard deviation of 0.66 over 74 sites", "In2Ga": "-0.08, with a standard deviation of 0.66 over 32 sites", "In2Zn": "-0.08, with a standard deviation of 0.58 over 30 sites", "In3Zn": "-0.08, with a standard deviation of 0.68 over 50 sites", "Zn4": "-0.06, with a standard deviation of 0.66 over 21 sites", "InGa2Zn": "-0.02, with a standard deviation of 0.86 over 10 sites", "In2GaZn": "-0.02, with a standard deviation of 0.64 over 50 sites", "InZn2": "-0.02, with a standard deviation of 0.64 over 24 sites", "InGaZn2": "-0.02, with a standard deviation of 0.77 over 67 sites", "In2Zn2": "-0.01, with a standard deviation of 0.64 over 97 sites", "In4": "-0.01, with a standard deviation of 0.82 over 10 sites", "Ga2Zn": "0.05, with a standard deviation of 0.89 over 23 sites", "GaZn3": "0.13, with a standard deviation of 0.86 over 26 sites", "InGa2": "0.13, with a standard deviation of 0.67 over 10 sites", "InGaZn": "0.17, with a standard deviation of 0.74 over 49 sites", "In3": "0.20, with a standard deviation of 0.40 over 10 sites", "GaZn2": "0.32, with a standard deviation of 0.86 over 14 sites"}}